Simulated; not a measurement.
{"formula": "In2SnBi2", "space_group": "C2/m", "property": "Mössbauer parameters", "of": {"nucleus": "119Sn"}, "method": {"name": "r²SCAN+rVV10", "program": "dft", "known_error": "In our tests its isomer shifts missed 27 measured ones by 0.12 mm/s on average, and its splittings were typically a quarter off, and too large for tin(II)."}, "notes": ["The parameters are for atoms at rest. Velocities are for the γ ray of 23.87 keV. The splitting has the sign of eQVzz, for the excited level's tabulated quadrupole moment Q of −132 mb (Stone, IAEA, INDC(NDS)-0833, 2021).", "The isomer shift is against CaSnO₃ or SnO₂, from the density at the nucleus by a straight line that is fitted to the measured shifts of 27 sites. How well it ranks similar crystals hasn't been tested.", "Spin–orbit coupling is left out, which can move the gradients at and beside In, Sn and Bi. In our tests it moved some heavy elements' by next to nothing, and Bi's in Bi₂Se₃ by over half."], "structure": {"cell": {"a": 9.781, "b": 5.609, "c": 11.042, "beta": 105.94}, "sites": [["In", "4i", 0.0465, 0, 0.1424], ["In", "4i", 0.1423, 0, 0.4241], ["Sn", "4i", 0.2359, 0, 0.7077], ["Bi", "4i", 0.3385, 0, 0.0148], ["Bi", "4i", 0.4455, 0, 0.3348]], "relaxed_in": "r²SCAN+rVV10", "starting_structure": "a calculated one from the Alexandria database"}, "values": {"sites": {"Sn": {"isomer_shift_mm_per_s": 2.86, "quadrupole_splitting_mm_per_s": 0.54, "Vzz_1e21_V_per_m2": -6.49, "asymmetry": 0.02, "Vzz_axis": "along its bonds to Bi and In"}}}, "ground_state": {"method": "r²SCAN+rVV10", "program": "dft", "energy_above_hull_meV_per_atom": 124, "magnetic_order": "none"}, "notes_on_the_results": {"notes": ["By Löwdin's projections, Sn's valence shell holds 1.65 s and 2.31 p electrons, of which the p orbital along the axis of Vzz holds 0.83 electrons, and the two across it 0.74 each on average. These counts move charge from anions to cations, so they compare only between sites with like neighbours, and to about 0.03 electron. In our tests an imbalance of under 0.2 electron followed the gradient poorly. In a few test crystals an s electron was worth about +3.6 mm/s of shift, and a p electron −0.4."]}, "run_times": {"this_property": ["r²SCAN+rVV10 single point with electric field gradients, 2 runs (10 atoms): 19 s (720 k-points) and 35 s (1,536 k-points) on 16 vCPUs (AMD EPYC).", "r²SCAN+rVV10 single point (10 atoms, 324 k-points): 16 s on 16 vCPUs (AMD EPYC).", "Together these used 19 vCPU-minutes."]}}